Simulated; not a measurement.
{"formula": "CuCr(NH3)4O4", "space_group": "C2/c", "property": "relaxed structure and formation energy", "method": {"name": "r²SCAN+rVV10", "program": "dft", "known_error": "On molecular and organic crystals with hydrogen in our tests, none with a Hubbard U, it put 14 formation energies 0.1 eV per atom below their measured enthalpies, and made volumes 5% too small, on average. Its competing phases and elements may have used any of our builds. Put on one zero, their energies agreed within 0.13 meV per atom in nine of ten, but about one magnetic run in fifty ended in another state."}, "notes": ["The hull is built from a list of measured and predicted phases of these elements, in the same method. Most of those were relaxed by a learned potential and then loosely by DFT, which in a few left the potential's cell as it was.", "In our tests the cohesive energies of 22 transition metals missed by 0.4 eV per atom on average, and a compound carries its elements' errors in proportion.", "The formation energy leaves out zero-point energy, which matters with so much hydrogen, and in our tests those of compounds rich in N–H bonds lay 0.06 to 0.19 eV per atom below their measured enthalpies.", "A label such as O1 counts that element's sites, in the structure's order.", "Our list of phases has no other structure of this formula, so none was compared.", "r²SCAN binds monovalent Cu in oxides too weakly against divalent Cu and the metal, by about 0.1 eV for each Cu atom in our test against measurement. So it makes Cu₂O unstable against CuO and Cu, though the real one is stable.", "Its gap is called direct or indirect in the zone of the magnetic cell, which is twice as large as the crystal's primitive cell and folds its bands.", "Without a U, the gap in r²SCAN+rVV10 of a compound with moments on an open d shell can be several times too narrow.", "r²SCAN+rVV10 can choose the wrong magnetic order, or give one to a crystal that really has none."], "values": {"formation_energy_eV_per_atom": -0.745, "energy_above_hull_meV_per_atom": 70, "cohesive_energy_eV_per_atom": 3.77, "band_gap_eV": 1.79, "gap_is_direct": false, "least_direct_gap_eV": 1.82, "density_g_per_cm3": 2.28, "volume_Å3_per_atom": 8.21, "magnetic_order": "antiferromagnetic", "kind_of_order_is_decided_in_this_method": true, "net_moment_μB_per_formula_unit": 0.0, "dimensions_of_bonding": 1, "is_polar": false, "nearest_neighbours_Å": {"N–H": 1.02, "Cr–O": 1.64, "Cu–N": 2.0}, "neighbours": {"Cu": "4 N (2 at 2.00 and 2 at 2.01 Å) and 2 O at 2.47 Å [CuN₄O₂ octahedron, uneven bonds, angles 86 to 94°]", "Cr": "4 O (2 at 1.64 and 2 at 1.65 Å) [CrO₄ tetrahedron]", "O1": "1 Cr at 1.64 Å and 1 Cu at 2.47 Å (Cr–O–Cu 137°)", "O2": "1 Cr at 1.65 Å", "N1 and N2": "3 H at 1.02 to 1.03 Å and 1 Cu at 2.00 to 2.01 Å", "H1, H2, H3 and H5": "1 N at 1.02 to 1.03 Å, facing 1 O at 1.90 to 1.99 Å (N–H···O 159 to 178°)", "H4": "1 N at 1.02 Å, facing 1 O at 2.34 Å (N–H···O 149°)", "H6": "1 N at 1.02 Å, facing 1 O at 2.02 Å (N–H···O 157°)"}, "shortest_distances_of_other_pairs_Å": {"Cu–Cr": 3.84}, "lowest_mixture_of_other_formulas": [{"formula": "NH3·H2O", "space_group": "Pbca", "share_of_atoms": 0.636, "formation_energy_eV_per_atom": -0.675}, {"formula": "CrO(OH)", "space_group": "Pmn2_1", "share_of_atoms": 0.182, "formation_energy_eV_per_atom": -1.982, "structure_is_from": "the Materials Project"}, {"formula": "N2", "space_group": "P4_2/mnm", "share_of_atoms": 0.076, "formation_energy_eV_per_atom": -0.047, "structure_is_from": "the Materials Project"}, {"formula": "NH3", "space_group": "P2_13", "share_of_atoms": 0.061, "formation_energy_eV_per_atom": -0.365, "structure_is_from": "the Materials Project"}, {"formula": "Cu", "share_of_atoms": 0.045}], "energy_above_that_mixture_meV_per_atom": 70}, "structure": {"cell": {"a": 10.206, "b": 10.205, "c": 7.365, "beta": 109.56}, "sites": [["Cu", "4e", 0, 0.1907, 0.25], ["Cr", "4e", 0, 0.7011, 0.25], ["O", "8f", 0.0489, 0.2061, 0.6017], ["O", "8f", 0.1305, 0.3919, 0.8776], ["N", "8f", 0.1435, 0.3292, 0.2711], ["N", "8f", 0.1436, 0.0505, 0.2727], ["H", "8f", 0.1004, 0.0326, 0.6979], ["H", "8f", 0.1245, 0.4162, 0.3266], ["H", "8f", 0.1404, 0.3496, 0.133], ["H", "8f", 0.1937, 0.0189, 0.4097], ["H", "8f", 0.2198, 0.0814, 0.2204], ["H", "8f", 0.2442, 0.3031, 0.3437]], "relaxed_in": "r²SCAN+rVV10", "before_relaxation": {"source": "a calculated one from the Open Quantum Materials Database", "space_group": "C2/c", "cell": {"a": 10.081, "b": 10.075, "c": 7.275, "beta": 107.83}, "sites": [["Cu", "4e", 0, 0.1935, 0.25], ["Cr", "4e", 0, 0.7017, 0.25], ["O", "8f", 0.0548, 0.2031, 0.6016], ["O", "8f", 0.1303, 0.3934, 0.881], ["N", "8f", 0.1431, 0.333, 0.2678], ["N", "8f", 0.1437, 0.0523, 0.2706], ["H", "8f", 0.1019, 0.0339, 0.6988], ["H", "8f", 0.1241, 0.4212, 0.3271], ["H", "8f", 0.1403, 0.3554, 0.1274], ["H", "8f", 0.1916, 0.0239, 0.4104], ["H", "8f", 0.2226, 0.0827, 0.2163], ["H", "8f", 0.2445, 0.3052, 0.3373]]}}, "notes_on_the_results": {"notes": ["DFT reaches this structure both by itself and after a learned potential has taken the relaxation's first steps. No distortion of lower symmetry was looked for, except any that an order of spins or orbitals brings, so the crystal may be unstable against one.", "Through its 2 O and 4 N, Cu shares corners with 2 Cr. Through its 4 O, Cr shares corners with 2 Cu.", "The strongest bonds, judged by their lengths, form chains, and the shortest contact between those is O–H at 1.91 Å. Between atoms other than H it is O–N at 2.93 Å.", "The formation energy is relative to fcc Cu, antiferromagnetic bcc Cr, O₂ molecules, N₂ molecules and H₂ molecules."]}, "run_times": {"relaxation_and_ground_state": ["The learned potential PET-OMat, first guess at the structure, which DFT may not use (44 atoms): 19 s on 4 vCPUs (Intel Xeon).", "r²SCAN+rVV10 single point, 16 runs (spin-polarised): from 4 s (44 atoms, 24 k-points, light settings) to 42 s (88 atoms, 12 k-points, light settings) on 16 vCPUs, summing to 4.3 min.", "r²SCAN+rVV10 single point (44 atoms, 18 k-points, light settings): 17 s on 4 vCPUs (Intel Xeon).", "r²SCAN+rVV10 relaxation, 5 runs (spin-polarised): from 22 s (44 atoms, 18 k-points, 6 steps) to 75 s (88 atoms, 60 k-points, 2 steps) on 16 vCPUs (Intel Xeon), summing to 3.2 min.", "r²SCAN+rVV10 single point with band energies, 2 runs (88 atoms, 60 k-points, spin-polarised): 51 s (bands at 36 k-points) and 2.9 min (bands at 52 k-points) on 16 vCPUs.", "Together these used 3.0 vCPU-hours."]}}